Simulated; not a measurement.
{"title": "A matched pair for the selective deposition of Mo: MoCl₅, with Si(nBu)(OH)₃ as the inhibitor, on W(110) and on Si₃N₄", "precursor": "MoCl₅ [molybdenum pentachloride]", "inhibitor": "Si(nBu)(OH)₃ [butyltrihydroxysilane]", "co-reactant": "H₂ [hydrogen]", "series": ["Selective deposition: each precursor, after Si(nBu)(OH)₃ [butyltrihydroxysilane], on two surfaces. The first is bare W(110), and the second is amorphous Si₃N₄ with 4.3 NH₂ and 4.3 NH per nm²", "Selective deposition: MoCl₅ [molybdenum pentachloride], after each inhibitor, on two surfaces. The first is bare W(110), and the second is amorphous Si₃N₄ with 4.3 NH₂ and 4.3 NH per nm²"], "method": "Plane-wave PAW DFT, on periodic slabs. Learned potentials quenched any glass and proposed the poses and paths, and r²SCAN+rVV10 refined the lowest, so it gives the structures, bond lengths and charges. The other functionals' energies are single points on those structures, with hybrids only where the slab has a gap. A lower pose or path may exist, and only a few sorts of first reaction were searched. On a layer those were up to three sorts at what is left of the surface, and one attack on the inhibitor.", "known_errors": "Such calculations failed our test of whether they predict a measured selectivity. A kinetic rule, which we fixed beforehand, turned their energies into a call of growth on one surface, on the other, or with no selectivity. It was right for 22 of 50 published cases (44%), where always saying “no selectivity” is right for 25. Of the 25 selective cases it got 6 and had 3 backwards, and it called 9 of the other 25 selective. Where all the functionals agreed it was right for 19 of 38. On 24 further cases it got 11, as does that same guess. This tests the slabs, the energies and that rule together, and says nothing of any one energy's accuracy. The simpler comparisons of rates that are given here weren't tested themselves, and neither they nor the methods' agreement should be read as a forecast of whether or where a film grows. Each surface is one small, ideal patch, which is taken to stay as it is. A rate is that of the most reactive site that was found, however scarce, so a face with few such sites can seem as reactive as one with many. Steps, grain boundaries, dirt, later reactions, the precursor's decomposition in the gas and the growth of nuclei are left out, so a ratio of first steps' rates isn't a film's selectivity. This method's transition states missed our check against measurements: r²SCAN+rVV10 put 18 of 19, mostly of small molecules on silicon and metals, lower against the gas than experiments do, and was off by 0.38 eV on average (76% of their mean size, or 3.7 decades in a rate at 250 °C), and rev-vdW-DF2 by 0.30 eV (59%). A second check judged r²SCAN+rVV10's mean errors by pass marks that we fixed beforehand. Its measurements are mostly of small molecules, and its desorptions mostly of weakly bound ones, near 200 K. The 55 free-energy barriers to desorption from metals were 22% off, mostly too high, which passes, but is no better than guessing one value for all (rev-vdW-DF2 was 30% off, mostly too low, and misses). Without Au and Ag r²SCAN+rVV10's error is 32%, which would miss. The 31 on bare oxides and graphite were 18% off, which passes (rev-vdW-DF2 was 29% off, and misses). The 20 prefactors of desorption were 1.5 decades off, mostly too high, which only just passes, but is no better than guessing one value for all. The 16 free-energy barriers to a first reaction on metals were 26% off, mostly too low, which misses (rev-vdW-DF2 was 26% off, mostly too low, and misses). The 14 free-energy barriers to a layer's decomposition on metals were 51% off, mostly too high, which misses, and is no better than guessing one value for all (rev-vdW-DF2 was 50% off, and misses). The worst was four times too high, in a perfect layer that left its fragments no free site, and 3 more layers gave no value. The 10 chances that a precursor reacts at a collision were 4.2 decades off, too high in 8, which misses, and is no better than guessing one value for all (rev-vdW-DF2 was 4.0 decades off, too high in 8, and misses). About half of those references are our estimates from the dose that saturates a face, whereas the calculation is for its best site. The 12 chances that H₂ or CH₄ reacts at a collision with a metal were 1.6 decades off, too high in 12, which passes (rev-vdW-DF2 was 1.0 decades off, too high in 10, and passes). The 43 full layers' densities were 27% off, which misses. On metals the outcome was right for 42 of 43 molecules that react on heating, and 18 of 27 that leave whole, which misses. Another 5 of its slowest cases hadn't ended. No rate was checked for a precursor of Mo, Ru or Hf, on a native oxide, or for any precursor on a layer. The Si₃N₄ slab isn't in its lowest form. The values here count from the slab as it was prepared, unless they say otherwise.", "definitions": "Energies are electronic ones, in eV, with no zero-point term. A binding energy, a top and a reaction energy count from the surface and the molecule apart, and are negative where they lie lower. A reaction's top is its highest saddle, or what stands in for one, and its products may lie higher still. Its barrier is that top above the whole molecule's bound state, as it's given. No barrier was searched between that state and the gas or a path's start, so the desorption barrier is taken as the binding's size. A reaction's values are those of the site where its path was followed, and its product may lie lower at another. A table of the fastest reaction's rates takes each method's own fastest at each temperature. But on a layer each reaction's way in from the gas was followed too, and gives the top where it's the harder step. A layer's loss counts from the intact layer, with any co-reactant apart. It's that of one of the better-held molecules, so a weaker one may go sooner, and the last ones later. A method that has no value for it is given r²SCAN+rVV10's in the fates. Those and the uptakes are a freshly dosed layer's, before any co-reactant. A star marks what is bound to the surface, and ·H a molecule or ligand that has taken up a hydrogen.", "rates": {"about": "Rates are by transition-state theory, from each named method's energies on r²SCAN+rVV10's structures, with a value for each temperature. The spread is the range of the methods' logarithms. rev-vdW-DF2 and optB88-vdW are close kin, so their agreement shows little. Gases are ideal, with their translation, rigid rotation, symmetry number and spin. Calculated vibrations are r²SCAN+rVV10's harmonic ones, of the whole molecule and of the surface's light atoms that it engages. A small imaginary one counts as real, and any under 50 cm⁻¹ is raised to that. Vibrations from the clean face are r²SCAN+rVV10's harmonic ones for the same sort of state without the inhibitor, so they leave out any entropy that crowding takes. Estimated vibrations come from a rule of ours, which turns a gas's rigid motions into soft vibrations and is fitted to calculated ones, so their prefactors are only typical ones. On 919 calculated states, most of them outside that fit, it misses the free energy's thermal part by 12% on average (about 13-fold in a rate at 280 °C), and by far more with bulky ligands, so it's shifted to match a like calculated state where there is one. Every site is taken to cover 0.2 nm², to match the calculated one, to ignore its neighbours and to trap each molecule that strikes it while it's empty. Desorption follows from that by detailed balance. “At once” marks a constant over kT/h, about 10¹³ s⁻¹, where this theory fails and no spread is given. A reaction's rate is how fast an unreacted site is converted for good, if that were its only reaction. A product can fall back until its by-product leaves, or until a further step uses it up, which is assumed to take a second. Only the time that a site spends unreacted is counted, so a rate can exceed that step's. A layer's group that leaves as a molecule counts as lost only once it's in the gas. An H atom that splits off an arriving molecule on a metal is assumed not to return. The rate includes the wait for a molecule, so it can't exceed the collisions, and methods that all reach that limit may still differ on the barrier. Tunnelling, other conformers and a weakly bound molecule's free gliding are left out, so the spread isn't the whole error. These are single steps on an ideal face, and not rates of growth.", "celsius": [250, 400, 550], "pressures_Pa": {"inhibitor": 100, "co-reactant": 100}}, "surfaces": {"W(110)": {"is": "bare W(110)", "work_function_eV": {"r²SCAN+rVV10": 4.99}}, "Si₃N₄": {"is": "amorphous Si₃N₄ with 4.3 NH₂ and 4.3 NH per nm²", "note": "This is one patch of 1.2 nm² of one glass, whose sites differ from each other and from other patches'. Its top has tetrahedra that share an edge, which may be unusually reactive.", "slab's_band_edges_from_the_vacuum_eV": {"r²SCAN+rVV10": {"highest_filled": -4.53, "lowest_empty": -0.76}, "HSE06-D3(BJ)": {"highest_filled": -5.15, "lowest_empty": -0.75}}}}, "precursor_on_the_clean_surfaces": {"W(110)": {"cell": "1.13 nm², 64 atoms before the gas, 3×3 k-points and 510 eV", "doubts": ["Some of these results are doubtful; see the notes after them."], "whole_molecule": {"held_by": "4 bonds between its Mo and the face's W and 6 bonds between its Cl and the face's W", "shortest_distances_Å": {"its Mo to the face's W": 2.74, "its Cl to the face's W": 2.42}, "its_most_stretched_bond": "Mo–Cl, by 18%", "bader_charge_of_the_bound_molecule_e": -1.73, "binding_energy_eV": {"r²SCAN+rVV10": -6.79, "rev-vdW-DF2": -6.19, "optB88-vdW": -6.05, "spread": "0.74 eV (11%)"}, "vibrations": "calculated", "desorption": {"log10_prefactor_per_second_at_400_C": 18.0, "log10_rate_constant_per_second": {"r²SCAN+rVV10": [-46.1, -31.8, -22.7], "rev-vdW-DF2": [-40.3, -27.3, -19.1], "optB88-vdW": [-39.0, -26.3, -18.2], "spread": [7.1, 4.5]}}}, "fastest_reaction_by_r²SCAN+rVV10_at_400_C": {"equation": "MoCl₅ → MoCl₄* + Cl*", "doubts": ["Some of these results are doubtful; see the notes after them."], "sort": "scission of its Mo–Cl bond", "lengths_at_its_top_Å": {"Mo–Cl, parting": 2.69}, "bader_charge_of_the_gas's_atoms_at_its_end_e": -1.92, "vibrations": "calculated", "log10_prefactor_per_second_at_400_C": 12.5, "notes_on_the_results": {"doubts": ["By r²SCAN+rVV10 at 400 °C its product mostly falls back, so its rate rests on the assumed further step, and would be higher if that is quicker, as when its parts move apart on the metal or one of them desorbs."]}}, "notes_on_the_results": {"doubts": ["The search for poses also met a reacted state (MoCl₅ → MoCl₃* + Cl* + Cl*) at about -7.4 eV in r²SCAN+rVV10, below the bound molecule and every product on the surface that is given. No path to it is given, so the molecule may be held more firmly than these values and rates suggest."]}}, "Si₃N₄": {"cell": "1.16 nm², 105 atoms before the gas, 1×1 k-points and 510 eV", "doubts": ["Some of these results are doubtful; see the notes after them."], "whole_molecule": {"held_by": "1 bond between its Mo and the face's N and 2 hydrogen bonds between its Cl and the face's H", "shortest_distances_Å": {"its Mo to the face's N": 1.88, "its Cl to the face's H": 2.08}, "its_most_stretched_bond": "Mo–Cl, by 10%", "bader_charge_of_the_bound_molecule_e": -0.68, "binding_energy_eV": {"r²SCAN+rVV10": -2.49, "rev-vdW-DF2": -2.27, "optB88-vdW": -2.47, "HSE06-D3(BJ)": -2.83, "spread": "0.56 eV (22%)"}, "vibrations": "calculated", "desorption": {"log10_prefactor_per_second_at_400_C": 18.3, "log10_rate_constant_per_second": {"r²SCAN+rVV10": [-4.3, 0.8, 3.9], "rev-vdW-DF2": [-2.2, 2.4, 5.2], "optB88-vdW": [-4.1, 0.9, 4.1], "HSE06-D3(BJ)": [-7.5]}}}, "fastest_reaction_by_r²SCAN+rVV10_at_400_C": {"equation": "N–H* + MoCl₅ → N–MoCl₄* + HCl", "sort": "exchange of its Cl with the face's N–H", "lengths_at_its_top_Å": {"N–H, parting": 3.25, "Mo–Cl, parting": 3.53, "Mo–N, forming": 1.92}, "vibrations": "calculated", "log10_prefactor_per_second_at_400_C": 12.4, "notes_on_the_results": {"doubts": ["At its path's end the HCl has given its proton to another atom, so its desorption energy includes its forming again."]}}, "other_reactions": [{"equation": "MoCl₅ → MoCl₅*, with new covalent bonds", "notes_on_the_results": {"doubts": ["At 400 °C its product mostly falls back."]}}], "notes_on_the_results": {"doubts": ["One of the face's protons moved to, or well towards, another atom under the bound molecule. The binding includes that, and no barrier to it was searched for."]}}}, "inhibitor_on_the_clean_surfaces": {"W(110)": {"cell": "1.13 nm², 64 atoms before the gas, 3×3 k-points and 540 eV", "doubts": ["Some of these results are doubtful; see the notes after them."], "whole_molecule": {"held_by": "2 bonds between its Si and the face's W and 4 bonds between its O and the face's W", "shortest_distances_Å": {"its Si to the face's W": 2.6, "its O to the face's W": 2.17}, "its_most_stretched_bond": "Si–O, by 23%", "bader_charge_of_the_bound_molecule_e": -0.86, "binding_energy_eV": {"r²SCAN+rVV10": -2.2, "rev-vdW-DF2": -1.84}, "vibrations": "calculated", "desorption": {"log10_prefactor_per_second_at_400_C": 20.5, "log10_rate_constant_per_second": {"r²SCAN+rVV10": [0.0, 4.6, 7.5], "rev-vdW-DF2": [3.6, 7.4, 9.7], "optB88-vdW": [3.9, 7.6]}}}, "fastest_reaction_by_r²SCAN+rVV10_at_400_C": {"equation": "Si(nBu)(OH)₃ → C₄H₁₁O₃Si* + H*, by O–H scission", "doubts": ["Some of these results are doubtful; see the notes after them."], "sort": "scission of its O–H bond", "lengths_at_its_top_Å": {"O–H, parting": 1.2}, "bader_charge_of_the_gas's_atoms_at_its_end_e": -1.19, "reaction_energy_eV": {"r²SCAN+rVV10": -3.48, "rev-vdW-DF2": -3.02, "optB88-vdW": -3.1, "spread": "0.46 eV (13%)"}, "vibrations": "calculated and estimated", "log10_prefactor_per_second_at_400_C": 13.5, "notes_on_the_results": {"doubts": ["Its reaction energy is that of a lower form of the product, to which no way was calculated."]}}, "other_reactions": [{"equation": "Si(nBu)(OH)₃ → Si(nBu)(OH)₂* + OH*", "doubts": ["Some of these results are doubtful; see the notes after them."], "r²SCAN+rVV10": {"reaction_energy_eV": -2.78}, "notes_on_the_results": {"doubts": ["At 400 °C its product mostly falls back.", "Its reaction energy is that of a lower form of the product, to which no way was calculated."]}}, {"equation": "Si(nBu)(OH)₃ → C₄H₁₁O₃Si* + H*, by C–H scission", "doubts": ["Some of these results are doubtful; see the notes after them."], "r²SCAN+rVV10": {"reaction_energy_eV": -2.39}, "notes_on_the_results": {"doubts": ["On its path the molecule comes near its periodic image, so the values include that contact.", "Its reaction energy is that of a lower form of the product, to which no way was calculated."]}}], "notes_on_the_results": {"doubts": ["The bound molecule has a bond far longer than in the gas (Si–O, by 23%), so it's only loosely called whole."]}}, "Si₃N₄": {"cell": "1.16 nm², 105 atoms before the gas, 1×1 k-points and 540 eV", "whole_molecule": {"held_by": "2 hydrogen bonds between its H and the face's N and 1 hydrogen bond between its O and the face's H", "shortest_distances_Å": {"its H to the face's N": 1.81, "its O to the face's H": 2.09}, "its_most_stretched_bond": "O–H, by 4%", "bader_charge_of_the_bound_molecule_e": -0.1, "binding_energy_eV": {"r²SCAN+rVV10": -1.44, "rev-vdW-DF2": -1.32, "optB88-vdW": -1.54, "HSE06-D3(BJ)": -1.54, "ωB97M-V": -1.42, "spread": "0.22 eV (15%)"}, "vibrations": "calculated", "desorption": {"log10_prefactor_per_second_at_400_C": 20.0, "log10_rate_constant_per_second": {"r²SCAN+rVV10": [7.2, 10.1, 11.9], "rev-vdW-DF2": [8.4, 11.0, 12.7], "optB88-vdW": [6.3, 9.3, 11.3], "HSE06-D3(BJ)": [6.3, 9.4, 11.3], "ωB97M-V": [7.5, 10.3, 12.1], "spread": [2.1, 1.7]}}}, "fastest_reaction_by_r²SCAN+rVV10_at_400_C": {"equation": "NH₂* + Si(nBu)(OH)₃ → C₄H₁₁O₃Si* + NH₃", "sort": "condensation of its O–H with the face's N–H group", "lengths_at_its_top_Å": {"O–H, parting": 1.69, "H–N, forming": 1.05, "Si–O, forming": 2.51}, "desorption_barrier_of_the_by_product_eV": {"rev-vdW-DF2": 0.36, "optB88-vdW": 0.43, "HSE06-D3(BJ)": 0.4}, "vibrations": "calculated and estimated", "log10_prefactor_per_second_at_400_C": 12.3}, "other_reactions": [{"equation": "Si(nBu)(OH)₃ → C₄H₁₁O₃Si* + H*, by O–H scission, opening one of the face's Si–N bonds", "doubts": ["Some of these results are doubtful; see the notes after them."], "r²SCAN+rVV10": {"reaction_energy_eV": -2.11}, "notes_on_the_results": {"doubts": ["At 400 °C its product mostly falls back.", "On its path the molecule comes near its periodic image, so the values include that contact.", "Its reaction energy is that of a lower form of the product, to which no way was calculated."]}}, {"equation": "N–H* + Si(nBu)(OH)₃ → N–Si(nBu)(OH)₂* + H₂O"}]}}, "inhibitor_layers": {"W(110)": {"form": "a layer of SiC₄H₁₁O₃ from Si(nBu)(OH)₃, held by O–W bonds (Si(nBu)(OH)₃ → SiC₄H₁₁O₃* + ½ H₂)", "doubts": ["Some of these results are doubtful; see the notes after them."], "molecules_in_the_cell": 8, "molecules_per_nm2": 5.4, "height_Å": 8.9, "bonds_to_the_face": {"O–W": {"for_each_molecule": 2.6, "mean_Å": 2.23}}, "share_of_the_face_hidden_from_above": 1.0, "widest_opening_from_above_Å": 0.0, "widest_opening_with_one_missing_Å": 0.2, "energy_of_adding_the_first_eV": {"r²SCAN+rVV10": -2.56, "rev-vdW-DF2": -2.29, "optB88-vdW": -2.44, "spread": "0.27 eV (11%)"}, "loss_by_heat": {"equation": "2 SiC₄H₁₁O₃* → SiC₄H₁₀O₃* + C₄H₁₀ + SiH₂O₃*", "doubts": ["Some of these results are doubtful; see the notes after them."], "reaction_energy_eV": {"r²SCAN+rVV10": -0.2, "rev-vdW-DF2": -0.32, "optB88-vdW": -0.28, "spread": "0.12 eV (60%)"}, "vibrations": "calculated and estimated", "log10_rate_of_crossing_its_top_per_molecule_per_second": {"r²SCAN+rVV10": [-7.6, -2.8, 0.3], "rev-vdW-DF2": [-6.6, -2.0, 0.9], "optB88-vdW": [-8.0, -3.1, 0.1], "spread": [1.1, 0.8]}, "notes_on_the_results": {"doubts": ["Bonds other than its own changed too, and the energies include that.", "In 2 SiC₄H₁₁O₃* → SiC₄H₁₀O₃* + C₄H₁₀ + SiH₂O₃* nothing was followed to the gas. Its products lie where the path ended, which may be far above their lowest places. So the molecule may decompose nearly as fast as it crosses that top."]}}, "loss_by_H₂": {"equation": "C₄H₁₁O₃Si* + H₂ → Si(nBu)(OH)₃ + H*", "doubts": ["Some of these results are doubtful; see the notes after them."], "reaction_energy_with_the_by_product_in_the_gas_eV": {"r²SCAN+rVV10": 2.57, "rev-vdW-DF2": 2.17, "optB88-vdW": 2.51, "spread": "0.40 eV (16%)"}, "the_same_with_the_product_settled_to_a_lower_form_which_the_rates_do_not_use_eV": {"r²SCAN+rVV10": 2.13, "rev-vdW-DF2": 1.72, "optB88-vdW": 2.06, "spread": "0.41 eV (19%)"}, "vibrations": "calculated", "notes_on_the_results": {"doubts": ["One of its bonds parts where no saddle was located, so its saddle is that of another stage.", "This is of H₂'s binding. No bound state of the whole molecule was found.", "The layer is crowded, in that its weakest molecule gains 0.4 eV less than a lone one in r²SCAN+rVV10. Any one molecule's loss can relieve that, so a fast loss may only thin the layer."]}}, "notes_on_the_results": {"doubts": ["The program warned of the cell with 8 molecules (density in vacuum).", "The program warned of the cell with 9 molecules (density in vacuum)."]}}, "Si₃N₄": {"form": "a layer of SiC₄H₁₁O₃ from Si(nBu)(OH)₃, held by O–Si bonds, in place of some of the face's NH₂ (Si(nBu)(OH)₃ + NH₂* → SiC₄H₁₁O₃* + NH₃)", "molecules_in_the_cell": 4, "molecules_per_nm2": 3.4, "height_Å": 6.3, "bonds_to_the_face": {"O–Si": {"for_each_molecule": 1.0, "mean_Å": 1.63}}, "hydrogen_bonds": {"the face's N–H to its O": {"for_each_molecule": 0.8, "mean_Å": 2.15}, "its O–H to the face's N": {"for_each_molecule": 0.8, "mean_Å": 1.95}}, "share_of_the_face_hidden_from_above": 0.95, "widest_opening_from_above_Å": 1.1, "widest_opening_with_one_missing_Å": 4.2, "face's_protons_left_in_the_cell": {"N–H": 7}, "energy_of_adding_the_first_eV": {"r²SCAN+rVV10": -1.64, "rev-vdW-DF2": -1.54, "optB88-vdW": -1.74, "HSE06-D3(BJ)": -1.75, "ωB97M-V": -1.65, "spread": "0.21 eV (13%)"}, "loss_by_heat": {"equation": "C₄H₁₁O₃Si* + H* → C₄H₁₀ + H₂O₃Si*", "reaction_energy_with_the_by_product_in_the_gas_eV": {"r²SCAN+rVV10": 0.07, "rev-vdW-DF2": 0.13, "optB88-vdW": 0.28, "HSE06-D3(BJ)": 0.12, "ωB97M-V": 0.04, "spread": "0.24 eV"}, "vibrations": "calculated", "log10_rate_per_molecule_per_second": {"r²SCAN+rVV10": [-15.9, -9.7, -5.6], "rev-vdW-DF2": [-16.1, -9.7, -5.7], "optB88-vdW": [-16.9, -10.4, -6.2], "HSE06-D3(BJ)": [-17.0, -10.4, -6.3], "ωB97M-V": [-17.5, -10.9, -6.6], "spread": [1.2, 1.0]}}, "loss_by_H₂": {"equation": "C₄H₁₁O₃Si* + H₂ → Si(nBu)(OH)₃ + H*", "reaction_energy_with_the_by_product_in_the_gas_eV": {"r²SCAN+rVV10": 2.5, "rev-vdW-DF2": 2.35, "optB88-vdW": 2.67, "HSE06-D3(BJ)": 2.47, "ωB97M-V": 2.47, "spread": "0.32 eV (13%)"}, "vibrations": "calculated"}}}, "precursor_on_a_full_layer": {"W(110)": {"note": "These take the layer as given, though r²SCAN+rVV10 doesn't show it to stay at 550 °C.", "cell": "1.48 nm², with 236 atoms in the slab and its layer, 2×2 k-points and a cutoff of 540 eV", "doubts": ["Some of these results are doubtful; see the notes after them."], "whole_molecule": {"held_by": "the charge that it has traded with the surface, with no bond or hydrogen bond, going by distances", "shortest_distances_Å": {"its Cl to an inhibitor's H": 2.66}, "bader_charge_of_the_bound_molecule_e": -0.71, "binding_energy_eV": {"r²SCAN+rVV10": -1.87, "rev-vdW-DF2": -1.58, "optB88-vdW": -1.82, "spread": "0.29 eV (16%)"}, "vibrations": "estimated", "desorption": {"log10_prefactor_per_second_at_400_C": 16.8, "log10_rate_constant_per_second": {"r²SCAN+rVV10": [0.2, 3.9, 6.3], "rev-vdW-DF2": [3.0, 6.1, 8.0], "optB88-vdW": [0.7, 4.3, 6.6], "spread": [2.8, 2.2, 1.7]}}}, "note_on_the_rates": "They take the molecule to wait as the bound ion, whose coverage isn't known. An empty site's rate, which is an upper limit, has a log10 of -5.5 at 400 °C in r²SCAN+rVV10.", "notes_on_the_results": {"doubts": ["The bound precursor is partly or wholly an ion, with no bond to the face or the layer. Such ions repel, so this binding holds only for about one to a cell, and doesn't show that they would fill the sites. No hybrid checked that transfer of charge, which semilocal functionals tend to overstate."]}}, "Si₃N₄": {"cell": "1.16 nm², with 169 atoms in the slab and its layer, 1×1 k-points and a cutoff of 540 eV", "not_searched": ["The clean face's reaction MoCl₅ → MoCl₅*, with new covalent bonds wasn't searched here."], "whole_molecule": {"held_by": "hydrogen bonding of its Cl to an inhibitor's H", "shortest_distances_Å": {"its Cl to an inhibitor's H": 2.57}, "height_of_its_Mo_above_the_undisturbed_layer's_highest_heavy_atom_Å": 0.7, "bader_charge_of_the_bound_molecule_e": -0.09, "binding_energy_eV": {"r²SCAN+rVV10": -0.59, "rev-vdW-DF2": -0.56, "optB88-vdW": -0.82, "HSE06-D3(BJ)": -0.68, "spread": "0.26 eV (44%)"}, "vibrations": "estimated", "desorption": {"log10_rate_constant_per_second": {"r²SCAN+rVV10": [12.3, "at once", "at once"], "rev-vdW-DF2": [12.5, "at once", "at once"], "optB88-vdW": [11.5, 12.4], "HSE06-D3(BJ)": [11.4, 12.6, "at once"]}}}}}, "precursor_on_a_layer_with_one_molecule_missing": {"W(110)": {"note": "These take the layer as given, though r²SCAN+rVV10 doesn't show it to stay at 550 °C.", "cell": "1.48 nm², with 217 atoms in the slab and its layer, 2×2 k-points and a cutoff of 540 eV", "doubts": ["Some of these results are doubtful; see the notes after them."], "not_searched": ["The products of scission of its Mo–Cl bond didn't keep their bonds as DFT relaxed them."], "whole_molecule": {"held_by": "the charge that it has traded with the surface, with hydrogen bonding of its Cl to an inhibitor's H", "shortest_distances_Å": {"its Cl to an inhibitor's H": 2.11}, "height_of_its_Mo_above_the_undisturbed_layer's_highest_heavy_atom_Å": -0.2, "bader_charge_of_the_bound_molecule_e": -1.02, "binding_energy_eV": {"r²SCAN+rVV10": -2.73, "rev-vdW-DF2": -2.09, "optB88-vdW": -2.48, "spread": "0.64 eV (23%)"}, "vibrations": "estimated", "desorption": {"log10_prefactor_per_second_at_400_C": 16.8, "log10_rate_constant_per_second": {"r²SCAN+rVV10": [-8.0, -2.5, 1.0], "rev-vdW-DF2": [2.3, 4.9], "optB88-vdW": [-5.7, -0.6, 2.5]}}}, "note_on_the_rates": "They take the molecule to wait as the bound ion, whose coverage isn't known. An empty site's rate, which is an upper limit, has a log10 of 4.1 at 400 °C in r²SCAN+rVV10.", "notes_on_the_results": {"doubts": ["A proton of the surface has already moved in the bound state, from which no path was searched, so a barrier from it is an upper limit, and a rate that waits on it a lower one.", "The bound precursor is partly or wholly an ion, with no bond to the face or the layer. Such ions repel, so this binding holds only for about one to a cell, and doesn't show that they would fill the sites. No hybrid checked that transfer of charge, which semilocal functionals tend to overstate.", "The search met a form of the layer that lies 0.65 eV below the one that it was given, and its energies count from that.", "Other bonds changed too, or an inhibitor was pushed up, and the energies include that."]}}}, "comparison": {"about": "These are calculated steps on ideal slabs, and no forecast of whether or where a film grows, even where the methods agree. A rule that we built on such steps called 22 of 50 published cases of selective deposition rightly (44%), where always saying “no selectivity” gets 25. What follows comes from the same states as the rates above. The precursor's uptake is how often an empty site gains it for at least a second. Where the bound molecule stays that long, every collision is assumed to count, less any that a calculated saddle before that state turns back. Otherwise it's the collisions times the chance of its likeliest reaction that leaves its central atom there. It has a range where a product can fall back or carry that atom off, or where the whole molecule, if it ignored its neighbours, would fill most sites but leaves within a second, as the further step that uses that state up takes a second or no time. Where r²SCAN+rVV10 has a by-product leave within that second, its calculated exit is the further step, and gives no range. By our own criterion the inhibitor stays where a lone molecule takes the layer's form within 100 s at 100 Pa, and then can't return to the gas within a second. A form that loses an H to a metal, or an acidic one to a bare metallic nitride's N or a metal's adsorbed O (whose hop to the metal is assumed), stays instead unless it's over 0.2 eV uphill in free energy, with that H adsorbed or gone as H₂ at 0.1 Pa, and always where we lack the H's energy. The layer is then taken to be complete, unless heat removes one of its molecules, or takes one over the top of a scission on a metal (other than a β hydrogen's), within a second, which may only thin it, and the precursor then has no rate. Nor has it where a form that wouldn't last crosses such a top, or loses one of two fragments other than H, sooner than it returns to the gas. Otherwise, where no form stays the surface is taken to be clean, though a few molecules may still break there, and where only another form does, whose layer wasn't calculated, the precursor has no rate. A layer is full by our own cut-off on what a further molecule gains, and a missing molecule's site is as it was before the inhibitor came. Further bonds, cross-links and reactions of a molecule's leftover ligands are left out, and only a few sorts of loss were searched. A form that has given off a by-product is assumed not to return, though on a hydroxylated oxide it might, by taking a neighbouring OH's proton.", "the_inhibitor's_fate": {"W(110)": {"r²SCAN+rVV10": ["stays", "stays", "thins or decomposes"], "rev-vdW-DF2": ["stays", "stays", "thins or decomposes"], "optB88-vdW": ["stays", "stays", "thins or decomposes"]}, "Si₃N₄": {"r²SCAN+rVV10": ["stays", "stays", "stays"], "rev-vdW-DF2": ["stays", "stays", "stays"], "optB88-vdW": ["stays", "stays", "stays"], "HSE06-D3(BJ)": ["stays", "stays", "stays"], "ωB97M-V": ["stays", "stays", "stays"]}}, "log10_of_the_precursor's_uptake_on_W(110)_over_that_on_Si₃N₄": {"without the inhibitor": {"r²SCAN+rVV10": [0.0, 0.1, 0.5], "rev-vdW-DF2": [0.0, 0.5, "0.4 to 1.4"], "optB88-vdW": [0.0, 0.0]}}, "at_400_C": {"the inhibitor": "By r²SCAN+rVV10, on W(110) the inhibitor stays, and on Si₃N₄ it stays. On W(110) heat breaks up a better-held molecule of the layer in very roughly 10^3 s (2 SiC₄H₁₁O₃* → SiC₄H₁₀O₃* + C₄H₁₀ + SiH₂O₃*, -0.2 eV), though its fragments may rejoin. What that leaves can differ from the calculated gap. On W(110) each of its molecules keeps a reactive group on its Si, whose further reactions are left out. On Si₃N₄ one more molecule would still lower the free energy, by about 0.7 eV, so a real layer may be denser, and may block better. On Si₃N₄ each of its molecules keeps a reactive group on its Si, whose further reactions are left out.", "without the inhibitor": "By r²SCAN+rVV10, on W(110) the precursor binds by 6.8 eV and stays, and is assumed to be taken up at every collision, which is an upper limit, as any barrier on its way in is left out. On Si₃N₄ the precursor is taken up by reacting (N–H* + MoCl₅ → N–MoCl₄* + HCl), at about 10^4 s⁻¹. On Si₃N₄ that uptake is an empty site's, but most sites hold the whole molecule, and so react at about 10^2 s⁻¹. Its calculated uptake is within tenfold on the two by all 3 methods. It's over 1 s⁻¹ on both by all 3 methods."}}, "run_times": {"about": "Measured hours of all the calculations that this pair draws on, most of which other records share. A card is a GPU.", "programs": ["dft", "dft", "PET-MAD-S 1.6.0", "simple-dftd3 1.7"], "r²SCAN+rVV10": {"core_hours": 2537.19}, "rev-vdW-DF2": {"core_hours": 238.76}, "optB88-vdW": {"core_hours": 214.45}, "HSE06-D3(BJ)": {"core_hours": 72.58, "card_hours": 0.09}, "ωB97M-V": {"core_hours": 170.34, "card_hours": 0.01}, "searches, and other runs": {"core_hours": 1071.02, "card_hours": 0.3}}}